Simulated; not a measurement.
{"material": "amorphous SiO₂/largely crystalline HfO₂ with an oxide layer of 50% In and 50% Ti", "family": "dipole layers between amorphous silica and largely crystalline hafnia", "design": {"dopant": "In", "codopant": "Ti", "share": 50}, "added_cations_1e14_per_cm2": {"In": 3.63, "Ti": 3.63}, "method": "Learned potentials made this structure. NEP89 quenched the two films, and PET-MAD relaxed them, and then, with every mass set to 25 u, melted the middle of the stack at 5000 K, held it at 3200 K for 4.5 ps, cooled it to 1400 K in 9 ps and then to 100 K, and relaxed it. r²SCAN at 500 eV (PAW, Γ point, dipole correction) then relaxed it for up to 12 steps, towards 0.12 eV/Å. Atoms tagged 0 stayed where the potentials put them, and those tagged 2 moved as one body. The undoped stacks' and crystalline oxides' values were calculated beforehand in the DFT code, with the same PAW files. A threshold shift is the vacuum step of a blank, which is the same stack with a layer of HfO₂, less this stack's.", "check_against_measurements": "This method missed its check: for six elements, differences between mean shifts were 0.32 V off, where 0.25 was allowed and predicting no change gives 0.44. That supports a large change's direction, and not its size. The other quantities are unchecked. No measured shift was compared for In. Measured with Ti alone, in other stacks: about +0.25 V for 1 nm of its oxide (Maeng et al., Applied Physics Letters 96, 082905, 2010).", "limits": "There is no silicon channel, gate metal or fixed charge, and the layer was put at the interface by hand. The potentials have no explicit long-range electrostatics. PET-MAD's energies favour large dipoles more than r²SCAN's do, so it probably exaggerates differences between layers. The slab's free faces can set its gap. The melt's height is fixed by an assumed volume for each oxide, which the added thickness mostly repeats.", "note": "This is one small glass. Its step scatters from glass to glass by 0.6 to 1.2 V, depending on the layer, so only the mean of many is a prediction. A state's shares are as the DFT code divides it among the atoms, and another division would give other shares.", "zero_of_the_shifts": "The blank only adds HfO₂ to HfO₂, which should shift nothing, yet its vacuum step lies 0.26 ± 0.05 V from that of the stack with no layer, for an unknown cause. So the zero of these shifts is unsure by about that much, and those from the blank were mostly more negative than the measured ones. This layer's mean shift is negative from the blank and positive from the stack with no layer, so the calculation doesn't show which way it moves a threshold.", "threshold_shift_of_all_cells_V": {"mean": -0.048, "standard_error": 0.059, "cells": 126, "mean_from_the_stack_with_no_layer": 0.223}, "r2SCAN": {"vacuum_step_hafnia_less_silica_eV": -1.16, "slab_gap_eV": 2.878, "highest_filled_state_shares": {"Si": 0.0, "O": 0.94, "Hf": 0.03, "Ti": 0.0, "In": 0.02}, "lowest_empty_state_shares": {"Si": 0.01, "O": 0.27, "Hf": 0.01, "Ti": 0.57, "In": 0.15}, "threshold_shift_V": 0.308, "largest_force_left_eV_per_angstrom": 0.112, "dopants": {"In": {"effective_coordination_number": 4.76, "oxygen_bond_angstrom": 2.138, "share_of_its_oxygens_on_Si": 0.21, "share_of_its_oxygens_on_Hf": 0.84}, "Ti": {"effective_coordination_number": 4.29, "oxygen_bond_angstrom": 1.852, "share_of_its_oxygens_on_Si": 0.47, "share_of_its_oxygens_on_Hf": 0.47}}, "Si_O_Si_bridges": 39, "oxygens_on_one_Si": 18, "O_O_bonds": 0}, "structure_from_the_learned_potentials": {"cell_angstrom": [10.5, 10.5, 29.0], "elements": "Si O Si O O O O O O Si O O O O Si Si O Si O Si O O O O Si O Si Si O O Si O O Si Si Si O O O Si O Si O O O Si Si Si Si O O O O O O O O O O O Si Si O O Si O O Si O O O O O O O Hf Hf O O Hf O O O Hf O O Hf O Hf O O Hf O Hf O O Hf Hf O O Hf O O Hf O O O O Hf Hf Hf O O O O O Hf O Hf O O O O O O O O Hf Hf O O O Hf Hf Hf O O O O O O Hf Hf O O O Ti In In O Ti Ti In O In O O O O O O O O Ti O O", "tags": "0001010000110101000111100111100111110110010100100001100100011101111000111121211111212121212121111122121121212222111221222221121112212212122212221111111111111111111111", "positions_angstrom": [[9.522, 5.212, 6.51], [1.116, 10.161, 7.721], [8.882, 2.516, 6.503], [8.193, 9.245, 16.479], [2.77, 6.05, 5.678], [8.665, 4.5, 10.382], [8.828, 3.955, 5.726], [6.67, 3.954, 9.076], [2.35, 8.626, 5.796], [1.227, 9.735, 6.131], [0.737, 5.302, 13.926], [9.166, 5.947, 12.478], [7.623, 1.512, 6.236], [6.252, 8.973, 13.345], [9.323, 7.994, 6.45], [3.411, 4.426, 9.234], [2.025, 3.406, 5.415], [4.542, 7.228, 8.961], [2.175, 1.933, 7.466], [3.588, 9.798, 10.614], [8.796, 1.199, 10.56], [0.848, 1.791, 9.666], [2.497, 1.93, 11.65], [5.944, 7.46, 8.142], [6.15, 8.318, 6.762], [4.218, 8.383, 10.072], [1.167, 4.118, 14.958], [9.808, 7.755, 9.571], [2.947, 0.215, 9.452], [8.635, 5.38, 7.878], [1.447, 2.0, 6.009], [7.113, 9.589, 10.644], [6.114, 2.32, 11.048], [6.312, 9.913, 12.036], [8.117, 5.811, 11.261], [1.472, 2.831, 10.785], [1.71, 0.561, 5.288], [4.249, 3.083, 9.454], [4.784, 10.393, 11.546], [3.375, 7.465, 6.246], [9.518, 6.581, 5.668], [6.665, 2.197, 12.582], [7.717, 8.217, 6.342], [4.3, 5.756, 9.602], [3.365, 7.484, 7.871], [2.111, 4.739, 6.392], [10.139, 6.465, 13.634], [8.258, 4.146, 8.853], [6.875, 0.624, 7.403], [3.033, 4.495, 7.687], [9.944, 7.774, 7.956], [8.022, 3.05, 12.786], [0.212, 3.272, 11.674], [5.924, 9.937, 6.855], [8.842, 2.826, 8.101], [9.68, 9.318, 10.028], [4.935, 7.755, 5.791], [0.576, 4.932, 6.89], [10.242, 9.147, 5.762], [0.565, 7.738, 12.962], [8.39, 10.29, 9.871], [5.791, 2.685, 9.515], [5.98, 1.523, 8.395], [0.727, 7.161, 10.134], [3.511, 10.098, 15.546], [8.509, 7.025, 10.211], [6.573, 5.829, 11.792], [1.67, 0.915, 8.618], [10.326, 1.927, 6.132], [8.086, 10.448, 8.248], [2.086, 4.192, 10.137], [9.291, 6.971, 14.885], [2.378, 3.23, 14.393], [1.545, 8.899, 19.906], [1.486, 4.724, 23.708], [10.121, 2.509, 19.377], [8.492, 6.169, 22.177], [7.958, 1.234, 15.312], [8.493, 8.884, 19.647], [10.244, 7.925, 19.606], [4.98, 6.795, 20.057], [1.75, 3.704, 19.294], [6.735, 2.334, 21.701], [6.827, 7.585, 19.502], [1.48, 2.281, 23.645], [5.53, 2.255, 13.7], [3.235, 3.577, 23.284], [3.027, 6.564, 17.811], [6.736, 3.584, 23.288], [1.865, 4.902, 16.227], [4.99, 9.975, 23.704], [1.302, 5.29, 18.167], [10.233, 7.576, 21.686], [3.38, 2.608, 19.638], [8.551, 1.191, 20.01], [1.34, 1.214, 19.936], [9.811, 1.293, 15.551], [3.109, 6.766, 15.76], [6.74, 10.303, 21.891], [8.492, 9.981, 23.702], [3.607, 2.368, 13.22], [3.24, 5.048, 21.892], [8.274, 3.619, 19.49], [6.65, 2.5, 19.632], [10.236, 10.303, 21.88], [3.374, 1.342, 18.151], [3.234, 2.326, 21.696], [2.203, 10.34, 16.441], [4.99, 0.918, 22.182], [10.24, 8.83, 23.27], [1.487, 0.915, 22.169], [10.228, 2.33, 21.69], [10.476, 9.887, 15.079], [10.245, 6.74, 17.878], [8.597, 6.43, 20.089], [8.488, 2.288, 23.654], [4.99, 6.166, 22.181], [1.357, 7.55, 15.63], [3.241, 8.829, 23.274], [6.75, 7.582, 21.695], [3.243, 7.575, 21.691], [3.242, 10.299, 21.883], [4.984, 4.727, 23.712], [0.026, 9.314, 17.99], [5.035, 3.634, 19.391], [1.489, 7.533, 23.64], [6.611, 1.298, 18.023], [10.078, 8.243, 16.229], [3.194, 7.62, 19.566], [8.499, 7.538, 23.652], [6.739, 5.054, 21.898], [6.123, 9.286, 18.641], [8.487, 0.922, 22.175], [1.489, 6.161, 22.173], [1.792, 10.351, 18.434], [4.982, 2.284, 23.658], [1.47, 6.368, 19.97], [4.995, 7.534, 23.65], [8.489, 4.732, 23.709], [10.238, 5.048, 21.888], [5.011, 1.063, 20.078], [6.745, 8.831, 23.28], [10.235, 3.578, 23.28], [1.49, 9.975, 23.695], [3.195, 6.611, 11.988], [4.342, 5.916, 14.362], [9.4, 2.101, 12.04], [6.797, 10.039, 15.089], [1.227, 10.04, 13.434], [10.292, 1.064, 13.239], [1.773, 7.515, 11.574], [4.763, 5.708, 12.625], [8.514, 5.284, 18.246], [4.955, 0.118, 16.18], [8.302, 10.409, 18.254], [4.226, 4.085, 12.316], [7.187, 0.652, 12.657], [9.965, 1.367, 17.661], [10.435, 3.158, 15.304], [3.112, 0.35, 14.094], [2.304, 9.352, 11.619], [10.172, 4.1, 17.999], [3.593, 9.331, 18.57], [5.044, 0.187, 18.259], [6.981, 6.476, 17.895], [3.832, 8.536, 15.297]]}, "structure_after_r2SCAN": {"cell_angstrom": [10.5, 10.5, 29.0], "elements": "Si O Si O O O O O O Si O O O O Si Si O Si O Si O O O O Si O Si Si O O Si O O Si Si Si O O O Si O Si O O O Si Si Si Si O O O O O O O O O O O Si Si O O Si O O Si O O O O O O O Hf Hf O O Hf O O O Hf O O Hf O Hf O O Hf O Hf O O Hf Hf O O Hf O O Hf O O O O Hf Hf Hf O O O O O Hf O Hf O O O O O O O O Hf Hf O O O Hf Hf Hf O O O O O O Hf Hf O O O Ti In In O Ti Ti In O In O O O O O O O O Ti O O", "tags": "0001010000110101000111100111100111110110010100100001100100011101111000111121211111212121212121111122121121212222111221222221121112212212122212221111111111111111111111", "positions_angstrom": [[9.522, 5.212, 6.51], [1.116, 10.161, 7.721], [8.882, 2.516, 6.503], [8.399, 9.282, 16.37], [2.77, 6.05, 5.678], [8.679, 4.51, 10.372], [8.828, 3.955, 5.726], [6.67, 3.954, 9.076], [2.35, 8.626, 5.796], [1.227, 9.735, 6.131], [0.82, 5.366, 13.756], [9.107, 5.946, 12.504], [7.623, 1.512, 6.236], [6.362, 8.934, 13.274], [9.323, 7.994, 6.45], [3.423, 4.43, 9.228], [2.025, 3.406, 5.415], [4.542, 7.228, 8.961], [2.175, 1.933, 7.466], [3.611, 9.81, 10.594], [8.801, 1.221, 10.541], [0.849, 1.795, 9.664], [2.508, 1.954, 11.624], [5.944, 7.46, 8.142], [6.15, 8.318, 6.762], [4.226, 8.39, 10.06], [1.22, 4.218, 14.837], [9.845, 7.778, 9.565], [2.964, 0.225, 9.434], [8.635, 5.38, 7.878], [1.447, 2.0, 6.009], [7.145, 9.616, 10.618], [6.109, 2.316, 11.043], [6.342, 9.917, 12.003], [8.134, 5.83, 11.233], [1.486, 2.854, 10.76], [1.71, 0.561, 5.288], [4.251, 3.082, 9.436], [4.816, 10.396, 11.515], [3.375, 7.465, 6.246], [9.518, 6.581, 5.668], [6.688, 2.236, 12.572], [7.717, 8.217, 6.342], [4.307, 5.762, 9.606], [3.365, 7.484, 7.871], [2.111, 4.739, 6.392], [10.166, 6.501, 13.564], [8.258, 4.146, 8.853], [6.875, 0.624, 7.403], [3.033, 4.495, 7.687], [9.944, 7.774, 7.956], [8.046, 3.085, 12.741], [0.23, 3.338, 11.629], [5.924, 9.937, 6.855], [8.842, 2.826, 8.101], [9.717, 9.344, 10.017], [4.935, 7.755, 5.791], [0.576, 4.932, 6.89], [10.242, 9.147, 5.762], [0.494, 7.784, 12.833], [8.421, 10.309, 9.857], [5.791, 2.685, 9.51], [5.98, 1.523, 8.395], [0.776, 7.177, 10.077], [3.731, 10.13, 15.415], [8.557, 7.046, 10.209], [6.573, 5.86, 11.69], [1.67, 0.915, 8.618], [10.326, 1.927, 6.132], [8.086, 10.448, 8.248], [2.09, 4.212, 10.113], [9.425, 6.977, 14.893], [2.384, 3.245, 14.306], [1.781, 8.977, 19.766], [1.725, 4.817, 23.556], [10.336, 2.587, 19.239], [8.73, 6.262, 22.026], [8.065, 1.273, 15.217], [8.729, 8.968, 19.516], [10.472, 8.009, 19.469], [5.213, 6.884, 19.897], [2.034, 3.794, 19.12], [6.973, 2.426, 21.55], [7.057, 7.675, 19.352], [1.718, 2.374, 23.493], [5.573, 2.4, 13.69], [3.474, 3.669, 23.132], [3.202, 6.689, 17.631], [6.975, 3.676, 23.136], [1.966, 5.03, 16.058], [5.228, 10.068, 23.552], [1.537, 5.376, 18.042], [10.472, 7.669, 21.535], [3.623, 2.677, 19.487], [8.769, 1.287, 19.875], [1.573, 1.308, 19.78], [9.91, 1.414, 15.432], [3.254, 6.85, 15.592], [6.978, 10.396, 21.739], [8.731, 10.074, 23.55], [3.662, 2.437, 13.155], [3.478, 5.14, 21.74], [8.476, 3.711, 19.313], [6.869, 2.6, 19.485], [10.474, 10.395, 21.729], [3.611, 1.414, 17.99], [3.473, 2.419, 21.545], [2.433, 10.338, 16.327], [5.228, 1.011, 22.03], [10.478, 8.923, 23.118], [1.726, 1.008, 22.018], [10.466, 2.423, 21.539], [10.632, 10.018, 15.014], [10.486, 6.829, 17.727], [8.838, 6.504, 19.926], [8.726, 2.381, 23.502], [5.228, 6.258, 22.029], [1.539, 7.695, 15.349], [3.479, 8.921, 23.123], [6.988, 7.674, 21.544], [3.481, 7.668, 21.54], [3.48, 10.392, 21.732], [5.222, 4.82, 23.56], [0.25, 9.399, 17.864], [5.257, 3.727, 19.254], [1.727, 7.626, 23.488], [6.825, 1.392, 17.876], [10.288, 8.323, 16.118], [3.43, 7.699, 19.42], [8.737, 7.63, 23.501], [6.977, 5.147, 21.747], [6.379, 9.385, 18.498], [8.726, 1.015, 22.024], [1.727, 6.254, 22.022], [2.027, 10.418, 18.312], [5.221, 2.376, 23.506], [1.704, 6.45, 19.83], [5.233, 7.627, 23.499], [8.727, 4.824, 23.557], [10.476, 5.141, 21.736], [5.24, 1.152, 19.927], [6.983, 8.924, 23.128], [10.473, 3.67, 23.128], [1.729, 10.068, 23.543], [3.213, 6.688, 12.01], [4.499, 5.891, 14.283], [9.43, 2.16, 11.993], [6.984, 10.015, 14.99], [1.364, 10.156, 13.388], [10.368, 1.153, 13.18], [1.774, 7.548, 11.546], [4.799, 5.742, 12.528], [8.739, 5.379, 18.064], [5.168, 0.157, 16.051], [8.5, 10.488, 18.125], [4.211, 4.141, 12.184], [7.162, 0.676, 12.67], [10.142, 1.458, 17.525], [10.451, 3.316, 15.208], [3.288, 0.412, 13.994], [2.328, 9.385, 11.597], [10.41, 4.191, 17.919], [3.848, 9.421, 18.474], [5.268, 0.28, 18.107], [7.207, 6.59, 17.741], [4.075, 8.578, 15.142]]}, "run_times": ["melt and quench of 2 cells with the learned potential PET-MAD, 64 runs (166 atoms): 2,006 to 6,057 s each on 4 vCPUs (AMD EPYC, Intel Xeon).", "r²SCAN relaxation, 127 runs (166 atoms): 87 to 971 s each on 16 vCPUs (AMD EPYC, Intel Xeon).", "HSE06 single point, 4 runs (166 atoms): 554 to 1,938 s each on 16 vCPUs (AMD EPYC, Intel Xeon)."]}